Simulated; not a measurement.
{"formula": "In2Ga7Sn", "space_group": "Cmmm", "property": "relaxed structure and formation energy", "method": {"name": "r²SCAN", "program": "dft", "known_error": "On alloys and other crystals with few anions or none in our tests, it missed measured formation enthalpies by 0.05 eV per atom and volumes by 1.5% on average. Its competing phases and elements may have used any of our builds. Put on one zero, their energies agreed within 0.13 meV per atom in nine of ten, but about one magnetic run in fifty ended in another state."}, "notes": ["A learned potential took the relaxation's first steps, and DFT finished it. No distortion of lower symmetry was looked for, except any that an order of spins or orbitals brings, so the crystal may be unstable against one.", "The values with spin–orbit coupling rest on a further run, with no atom moved. All the others leave it out.", "The hull is built from a list of measured and predicted phases of these elements, in the same method. Most of those were relaxed by a learned potential and then loosely by DFT, which in a few left the potential's cell as it was.", "The states at the Fermi level are averaged over about 0.1 eV.", "A label such as Ga1 counts that element's sites, in the structure's order.", "The formation energy is relative to tetragonal In, α-Ga and grey Sn.", "Our list of phases has no other structure of this formula, so none was compared.", "r²SCAN puts grey tin, the reference for Sn, about 0.1 eV per atom too far below white tin, the metal (against the real difference in Mehl et al., arXiv:2010.07168). So a metal's formation energy can be about 0.1 eV too high for each Sn atom, as our fit to measured intermetallics also finds, with a wide scatter. That changes its energy above the hull only where elemental Sn is a competing phase."], "caution": "Some of these results are doubtful; see the notes after them.", "values": {"formation_energy_eV_per_atom": 0.129, "energy_above_hull_meV_per_atom": 129, "cohesive_energy_eV_per_atom": 2.66, "band_gap_eV": 0.0, "states_at_fermi_level_per_eV_per_atom": 0.39, "unenhanced_sommerfeld_coefficient_mJ_per_K2_per_mol_of_atoms": 0.93, "density_g_per_cm3": 6.32, "volume_Å3_per_atom": 21.99, "magnetic_order": "none", "formation_energy_with_spin_orbit_eV_per_atom": 0.13, "band_gap_with_spin_orbit_eV": 0.0, "states_at_fermi_level_with_spin_orbit_per_eV_per_atom": 0.39, "dimensions_of_bonding": 3, "is_polar": false, "nearest_neighbours_Å": {"Ga–Ga": 2.72, "In–Ga": 2.79, "Ga–Sn": 3.01}, "neighbours": {"In": "4 Ga (2 at 2.79 and 2 at 2.87 Å) and 2 In at 3.28 Å", "Ga1": "10 Ga (4 at 2.72, 4 at 2.76 and 2 at 3.28 Å)", "Ga2": "6 Ga at 2.76 Å and 2 In at 2.87 Å", "Ga3": "6 Ga (3 at 2.72 to 2.76 and 3 at 3.28 to 3.32 Å), 1 In at 2.79 Å and 2 Sn at 3.01 Å", "Sn": "8 Ga at 3.01 Å and 2 Sn at 3.28 Å"}, "lowest_mixture_of_other_formulas": [{"formula": "Ga", "share_of_atoms": 0.7}, {"formula": "In", "share_of_atoms": 0.2}, {"formula": "Sn", "share_of_atoms": 0.1}], "energy_above_that_mixture_meV_per_atom": 129}, "structure": {"cell": {"a": 8.089, "b": 16.561, "c": 3.283}, "sites": [["In", "4i", 0, 0.2762, 0], ["Ga", "2a", 0, 0, 0], ["Ga", "4j", 0, 0.134, 0.5], ["Ga", "8p", 0.2344, 0.3998, 0], ["Sn", "2c", 0.5, 0, 0.5]], "relaxed_in": "r²SCAN", "before_relaxation": {"source": "a calculated one from the Alexandria database", "space_group": "Cmmm", "cell": {"a": 7.188, "b": 16.577, "c": 3.897}, "sites": [["In", "4i", 0, 0.2481, 0], ["Ga", "2a", 0, 0, 0], ["Ga", "4j", 0, 0.117, 0.5], ["Ga", "8p", 0.2106, 0.3961, 0], ["Sn", "2c", 0.5, 0, 0.5]]}}, "notes_on_the_results": {"notes": ["The crystal's relaxation moved far from the starting structure.", "Without a learned potential's first steps, DFT ends in a similar structure, which isn't clearly lower.", "No moments survive from a start with parallel spins."]}, "run_times": {"relaxation_and_ground_state": ["The learned potential PET-MAD, first guess at the structure, which DFT may not use (10 atoms): 12 s on 4 vCPUs (AMD EPYC).", "r²SCAN single point, 8 runs (10 atoms): from 7 s (40 k-points, spin-polarised) to 12 s (378 k-points) on 4 vCPUs (AMD EPYC), summing to 73 s.", "r²SCAN relaxation, 5 runs (10 atoms): from 12 s (192 k-points, 2 steps) to 45 s (384 k-points, 7 steps) on 16 vCPUs (Intel Xeon), summing to 1.8 min.", "r²SCAN relaxation (10 atoms, 64 k-points, 6 steps): 23 s on 4 vCPUs (Intel Xeon).", "r²SCAN single point with band energies (10 atoms, 216 k-points, bands at 183 k-points): 8 s on 16 vCPUs (AMD EPYC).", "r²SCAN single point with density of states (10 atoms, 80 k-points, 640-point k-mesh for the density of states): 10 s on 16 vCPUs (AMD EPYC).", "r²SCAN+SOC single point with density of states (10 atoms, 80 k-points, 640-point k-mesh for the density of states): 19 s on 16 vCPUs (AMD EPYC).", "Together these used 46 vCPU-minutes."]}}